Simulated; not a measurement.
{"formula": "CrNiP", "space_group": "P-62m", "property": "magnetic ground state among collinear orders", "method": {"name": "r²SCAN", "program": "dft", "known_error": "On metals of V to Ni other than oxides and halides in our tests, it told rightly whether a magnet has a net moment or is an antiferromagnet in 82 of 96, made strong magnets' net moments 14% too large on average, and gave moments to 13 of 22 that have no magnetic order. Its competing phases and elements may have used one too. Put on one zero, their energies agreed within 0.13 meV per atom in nine of ten, but about one magnetic run in fifty ended in another state."}, "notes": ["The moments are spins alone, and a site's is that within a sphere whose radius is about 0.4 of its atom's shortest bond.", "A label such as P1 counts that element's sites, in the structure's order.", "The polarisation is averaged over about 0.1 eV.", "Moments that are too large can reverse the polarisation's sign, as they do in iron.", "A real form can lie above another if it is made at high pressure or temperature. DFT can also misrank two forms, as r²SCAN puts rutile above anatase, and hcp Co above bcc.", "r²SCAN puts the magnetic metals Cr, Fe and Co too low in energy beside many of their compounds, so one that has been made can seem unstable, most of all where that element is among its competing phases.", "In our tests r²SCAN made most magnetic metals' net moments too large, a few by over half. A weak moment can be several times too large, and even a large one may not be real.", "r²SCAN's large moments on Cr made several metals' volumes over 5% too large in our tests."], "caution": "Some of these results are doubtful; see the notes after them.", "values": {"magnetic_order": "ferromagnetic", "kind_of_order_is_decided_in_this_method": true, "net_moment_μB_per_formula_unit": 3.04, "magnetisation_T": 0.99, "site_moments_μB": {"Cr": 2.88, "P1": -0.12, "P2": -0.12}, "spin_polarisation_at_fermi_level_percent": 50, "list_of_orders": [{"order": "parallel spins", "energy_meV_per_magnetic_atom": 0}, {"order": "spins opposed in none of the Cr–Cr pairs at 3.14 Å and half at 3.50 Å", "energy_meV_per_magnetic_atom": 43}, {"order": "spins opposed in none of the Cr–Cr pairs at 3.14 Å and all at 3.50 Å", "energy_meV_per_magnetic_atom": 62}, {"order": "spins opposed in 2/3 of the Cr–Cr pairs at 3.14 Å and all at 3.50 Å", "energy_meV_per_magnetic_atom": 62}]}, "measured": ["Measured on CrNiP (Pnma): net moment 0.272 μB/atom (with 9.7% by weight of a second CrNiP phase, at 4.2 K, from an Arrott plot of magnetisation, on a polycrystal).", "Measured on CrNiP (Pnma): saturation moment per atom 0.272 μB (polycrystal, 4.2 K, SQUID magnetometry)."], "structure": {"cell": {"a": 5.953, "c": 3.502}, "sites": [["Cr", "3f", 0.4033, 0, 0], ["Ni", "3g", 0.7441, 0, 0.5], ["P", "1a", 0, 0, 0], ["P", "2d", "1/3", "2/3", 0.5]], "relaxed_in": "r²SCAN", "starting_structure": "a calculated one from the Materials Project"}, "ground_state": {"method": "r²SCAN", "program": "dft", "energy_above_hull_meV_per_atom": 19}, "notes_on_the_results": {"notes": ["By their coarse meshes of k-points, the list's energies can be several meV off.", "The crystal lies 19 meV per atom above another structure of this formula, one from the Materials Project in space group Pnma.", "This is the lowest state found from 11 collinear starts. The list's distances and energies, per Cr, are from rougher runs with fewer k-points, on the structure relaxed from parallel spins. With the two compared states relaxed and with the full k-points, the best other state of short period lies 49 meV per Cr higher. An order that turns over less often, as with two layers up and two down, lies closer to parallel spins, at +43 meV per Cr in the rougher runs, but isn't counted as the best other state. The list leaves out further states, from +72 up."]}}